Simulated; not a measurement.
{"formula": "Zn3InGaO6", "space_group": "R3m", "property": "orbital make-up of the electronic states", "method": {"name": "r²SCAN, with Löwdin's projections of the states", "program": "our DFT code", "known_error": "In our tests on 61 crystals, our DFT code and VASP agreed within 0.05 eV on a centre and 1 point on a share nine times in ten, but another choice of orbitals often changes a share by 10 to 60% of itself, and typically moves a centre by 0.1 eV, or by 0.3 for an early metal's d and 0.7 for a metal's p."}, "notes": ["Our DFT code projects the states on free atoms' orbitals, made orthogonal by Löwdin's method, and our own script averages over energy, so counts and shares are approximate.", "A shell's centre is the mean energy of the middle 80% of its filled states, over all its element's atoms, and its marks are the means around their 10% and 90% points. Its count includes its share of the bonds, so a formally empty shell has one too.", "What a shell has below the lowest energy that is counted, as in the 2s bands of N, O and F, is left out, so its count can be short.", "In our tests against measurement (in arXiv:1505.05245 and arXiv:2007.11150), r²SCAN put the d states of Zn and Cd 1.6 to 3.2 eV too high.", "Energies are from the valence-band top, and states are counted down to −12 eV, or −17 for Zn 3d, In 5s and Ga 4s. A shell may have gaps between its marks, so its centre is a mean and needn't be a level. Weight in a distant band can pull a mark far out, and the centre too.", "The shares of the highest filled and the lowest empty state are means over any states that are degenerate with them. Those within 0.3 eV can differ, since a flatter band nearby can outweigh that state.", "These states are calculated without spin–orbit coupling, which would split In 5p.", "The remaining notes are on the crystal's structure and ground state.", "The gap of an oxide of Zn, Cd, In or tetravalent Sn in r²SCAN is often half the real one."], "caution": "Some of these results are doubtful; see the notes after them.", "values": {"filled_shells": {"Zn 3d": {"electrons_per_atom": 9.9, "centre_eV": -4.34, "lower_mark_eV": -5.5, "upper_mark_eV": -2.1}, "In 5s": {"electrons_per_atom": 0.5, "centre_eV": -4.93, "lower_mark_eV": -5.8, "upper_mark_eV": -3.1}, "In 5p": {"electrons_per_atom": 0.7, "centre_eV": -3.32, "lower_mark_eV": -5.3, "upper_mark_eV": -1.6}, "Ga 4s": {"electrons_per_atom": 0.5, "centre_eV": -6.59, "lower_mark_eV": -7.5, "upper_mark_eV": -4.2}, "Ga 4p": {"electrons_per_atom": 0.7, "centre_eV": -4.55, "lower_mark_eV": -6.5, "upper_mark_eV": -2.2}, "O 2p": {"electrons_per_atom": 5.2, "centre_eV": -2.87, "lower_mark_eV": -5.6, "upper_mark_eV": -0.7}}, "shares_within_0.3_eV_of_the_valence_band_top_percent": {"O 2p": 75, "Zn 3d": 23, "the rest": 2}, "shares_within_0.3_eV_of_the_conduction_band_bottom_percent": {"In 5s": 15, "Ga 4s": 11, "O 2p": 6, "In 5p": 1, "the rest": 66}, "shares_of_the_highest_filled_state_percent": {"O 2p": 75, "Zn 3d": 24, "the rest": 1}, "shares_of_the_lowest_empty_state_percent": {"In 5s": 17, "Ga 4s": 12, "O 2p": 1, "the rest": 71}}, "structure": {"cell": {"a": 3.288, "c": 41.391}, "sites": [["Zn", "3a", 0, 0, 0], ["Zn", "3a", 0, 0, 0.1243], ["Zn", "3a", 0, 0, 0.5197], ["In", "3a", 0, 0, 0.2599], ["Ga", "3a", 0, 0, 0.3955], ["O", "3a", 0, 0, 0.0624], ["O", "3a", 0, 0, 0.1719], ["O", "3a", 0, 0, 0.3481], ["O", "3a", 0, 0, 0.4431], ["O", "3a", 0, 0, 0.5671], ["O", "3a", 0, 0, 0.9528]], "relaxed_in": "r²SCAN", "starting_structure": "a calculated one from the Materials Project"}, "ground_state": {"method": "r²SCAN", "program": "our DFT code", "energy_above_hull_meV_per_atom": 14, "magnetic_order": "none"}, "notes_on_the_results": {"notes": ["The rest of the states lies in shells that aren't named, such as most elements' outer s, or in no orbital, as between the atoms. At the conduction-band bottom it is so large that the named shells are a poor description. Most metals' empty p shells aren't projected on, so their neighbours' counts and shares take in part of that weight."]}, "run_times": {"this_property": ["Our DFT code, r²SCAN single point with density of states (11 atoms, 9×9×9 k-mesh, 20×20×20 k-mesh for the density of states): 50 s on 16 vCPUs (AMD EPYC)."]}}